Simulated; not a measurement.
{"material": "amorphous SiO₂/largely crystalline HfO₂ with an oxide layer of Al", "family": "dipole layers between amorphous silica and largely crystalline hafnia", "design": {"dopant": "Al", "codopant": null, "share": 50}, "added_cations_1e14_per_cm2": {"Al": 7.26}, "method": "Learned potentials made this structure. NEP89 quenched the two films, and PET-MAD relaxed them, and then, with every mass set to 25 u, melted the middle of the stack at 5000 K, held it at 3200 K for 4.5 ps, cooled it to 1400 K in 9 ps and then to 100 K, and relaxed it. r²SCAN at 500 eV (PAW, Γ point, dipole correction) then relaxed it for up to 12 steps, towards 0.12 eV/Å. Atoms tagged 0 stayed where the potentials put them, and those tagged 2 moved as one body. The undoped stacks' and crystalline oxides' values were calculated beforehand in the DFT code, with the same PAW files. A threshold shift is the vacuum step of a blank, which is the same stack with a layer of HfO₂, less this stack's.", "check_against_measurements": "This method missed its check: for six elements, differences between mean shifts were 0.32 V off, where 0.25 was allowed and predicting no change gives 0.44. That supports a large change's direction, and not its size. The other quantities are unchecked. Measured with Al alone, in other stacks: +40 mV for each 10¹⁴/cm² (Suarez-Segovia et al., IEEE Electron Device Letters), and +0.12 V for 0.56 nm of its oxide (Zheng et al., IEEE Transactions on Electron Devices, 2022).", "limits": "There is no silicon channel, gate metal or fixed charge, and the layer was put at the interface by hand. The potentials have no explicit long-range electrostatics. PET-MAD's energies favour large dipoles more than r²SCAN's do, so it probably exaggerates differences between layers. The slab's free faces can set its gap. The melt's height is fixed by an assumed volume for each oxide, which the added thickness mostly repeats.", "note": "This is one small glass. Its step scatters from glass to glass by 0.6 to 1.2 V, depending on the layer, so only the mean of many is a prediction. A state's shares are as the DFT code divides it among the atoms, and another division would give other shares.", "zero_of_the_shifts": "The blank only adds HfO₂ to HfO₂, which should shift nothing, yet its vacuum step lies 0.26 ± 0.05 V from that of the stack with no layer, for an unknown cause. So the zero of these shifts is unsure by about that much, and those from the blank were mostly more negative than the measured ones.", "threshold_shift_of_all_cells_V": {"mean": 0.183, "standard_error": 0.08, "cells": 128, "mean_from_the_stack_with_no_layer": 0.448}, "r2SCAN": {"vacuum_step_hafnia_less_silica_eV": -3.112, "slab_gap_eV": 3.039, "highest_filled_state_shares": {"O": 0.95, "Si": 0.03, "Hf": 0.0, "Al": 0.02}, "lowest_empty_state_shares": {"O": 0.4, "Si": 0.0, "Hf": 0.59, "Al": 0.0}, "threshold_shift_V": 2.021, "largest_force_left_eV_per_angstrom": 0.076, "dopants": {"Al": {"effective_coordination_number": 4.13, "oxygen_bond_angstrom": 1.79, "share_of_its_oxygens_on_Si": 0.17, "share_of_its_oxygens_on_Hf": 0.7}}, "Si_O_Si_bridges": 46, "oxygens_on_one_Si": 4, "O_O_bonds": 0}, "structure_from_the_learned_potentials": {"cell_angstrom": [10.5, 10.5, 29.0], "elements": "O O O Si O O Si Si O O O O O O Si O O Si Si O O O Si O O Si Si Si Si O O O Si Si O O O O O O O O O Si O Si O O O O O O Si Si Si O Si O Si O Si O O Si O Si Si O O O O O O O Hf Hf O O O Hf O O O Hf O Hf Hf O O O O Hf O Hf O O Hf O Hf O Hf O O Hf O Hf O O O O O O Hf O O O O Hf Hf Hf O O O O O Hf O Hf O O O Hf Hf Hf O O Hf O Hf O O O O O Al Al O Al O Al Al Al O O Al O O O O O O O O Al", "tags": "01010100010011000111100111110000001010000111001100110011100000001111001121211112211112222111111121111222212212222111221122211112121121122122112111111111111111111111", "positions_angstrom": [[1.491, 1.993, 8.985], [2.778, 3.637, 10.764], [9.067, 2.102, 5.479], [4.911, 8.776, 12.069], [9.126, 8.83, 7.637], [8.943, 6.361, 11.812], [10.117, 4.784, 8.361], [3.852, 3.66, 6.648], [1.049, 8.034, 7.704], [4.805, 8.244, 10.544], [8.272, 7.332, 5.636], [5.706, 0.946, 8.206], [7.442, 2.221, 9.883], [0.378, 10.098, 9.186], [5.2, 6.271, 7.263], [8.322, 10.027, 5.442], [3.523, 3.583, 8.208], [0.727, 0.953, 9.971], [3.108, 3.495, 12.397], [0.838, 5.51, 11.642], [8.7, 9.034, 12.004], [2.605, 4.09, 5.736], [10.39, 8.672, 8.639], [1.613, 0.61, 11.283], [8.578, 8.663, 17.029], [8.562, 2.285, 11.095], [7.594, 10.144, 11.594], [9.797, 5.02, 11.424], [1.323, 4.971, 6.11], [8.034, 4.657, 5.833], [4.728, 7.453, 6.257], [4.507, 6.543, 8.71], [7.152, 0.854, 8.957], [3.943, 8.838, 6.553], [2.329, 7.359, 10.099], [4.949, 4.838, 6.558], [9.842, 4.653, 9.876], [9.481, 3.463, 7.657], [6.614, 1.457, 5.76], [8.233, 0.871, 7.738], [0.058, 4.29, 5.371], [7.37, 10.123, 9.978], [2.944, 6.89, 12.57], [3.74, 7.794, 9.386], [1.112, 4.947, 7.738], [1.286, 8.006, 6.091], [9.897, 1.677, 10.465], [3.753, 1.35, 10.059], [4.82, 10.1, 6.126], [6.773, 6.34, 7.524], [8.94, 3.678, 11.908], [9.81, 7.795, 9.854], [9.26, 3.594, 6.04], [5.319, 1.043, 6.616], [2.934, 2.68, 9.457], [5.252, 7.568, 13.19], [3.218, 0.773, 11.528], [9.29, 6.03, 7.721], [9.034, 8.709, 6.012], [0.013, 8.662, 5.363], [8.076, 6.075, 6.64], [2.578, 8.879, 5.702], [1.52, 6.485, 5.613], [8.101, 0.973, 6.115], [6.242, 9.696, 12.318], [1.732, 6.907, 11.589], [9.616, 7.823, 11.46], [0.6, 8.002, 12.058], [3.565, 8.89, 8.132], [4.25, 2.17, 6.22], [3.694, 9.847, 12.143], [7.991, 1.134, 12.128], [6.847, 5.408, 22.931], [8.241, 2.216, 17.807], [4.135, 5.645, 23.031], [4.867, 8.963, 19.396], [10.126, 0.744, 16.865], [10.212, 8.554, 15.222], [8.145, 0.14, 14.748], [4.252, 1.742, 23.07], [8.159, 0.293, 23.073], [1.462, 1.3, 18.804], [7.0, 3.724, 19.658], [8.86, 8.152, 19.28], [5.811, 0.447, 19.597], [6.917, 7.335, 22.244], [1.353, 3.601, 21.462], [5.214, 7.358, 23.464], [10.433, 3.525, 23.05], [3.39, 6.435, 15.223], [10.013, 9.805, 18.956], [8.857, 1.82, 15.738], [8.27, 7.167, 14.541], [0.36, 9.36, 16.917], [8.408, 1.27, 20.613], [10.05, 2.782, 14.702], [9.51, 9.115, 22.866], [4.784, 7.026, 19.022], [3.831, 5.382, 19.282], [6.879, 8.633, 18.854], [9.89, 1.389, 18.946], [7.976, 8.093, 23.637], [8.262, 6.218, 21.1], [9.126, 5.144, 22.624], [5.642, 1.991, 21.637], [2.54, 2.762, 17.989], [2.666, 2.151, 21.988], [4.846, 5.432, 21.216], [6.581, 8.655, 15.463], [2.281, 5.057, 22.468], [2.93, 0.034, 23.23], [8.434, 9.048, 21.155], [6.337, 3.913, 21.482], [6.292, 3.84, 17.16], [3.318, 9.555, 20.8], [1.986, 3.972, 19.643], [10.209, 6.804, 23.11], [4.125, 8.972, 22.7], [9.572, 6.476, 15.977], [3.928, 10.475, 16.208], [4.583, 3.692, 23.545], [5.443, 0.052, 23.19], [7.97, 3.332, 22.529], [2.469, 5.212, 17.677], [2.315, 6.43, 20.044], [8.177, 4.304, 18.096], [4.398, 3.393, 19.013], [9.337, 1.837, 22.407], [5.942, 5.563, 14.709], [0.158, 0.387, 23.018], [4.809, 9.177, 17.405], [5.911, 2.083, 18.304], [6.779, 0.152, 21.564], [0.647, 5.631, 18.931], [0.041, 7.307, 19.915], [2.828, 7.385, 22.926], [1.639, 0.255, 21.497], [4.104, 1.542, 17.407], [1.245, 6.862, 21.719], [5.75, 8.806, 21.297], [0.308, 1.821, 20.91], [0.033, 5.098, 21.014], [0.787, 8.831, 21.833], [6.486, 0.538, 16.785], [6.477, 7.19, 14.46], [2.074, 6.141, 16.205], [9.062, 6.205, 18.09], [1.058, 3.614, 14.822], [4.236, 4.512, 12.89], [6.706, 4.202, 15.467], [4.067, 6.078, 13.653], [6.7, 9.231, 17.158], [0.644, 5.342, 15.393], [1.797, 3.656, 13.3], [8.445, 8.911, 15.121], [8.377, 4.749, 16.038], [1.947, 2.956, 16.179], [4.849, 0.356, 14.572], [0.821, 7.155, 17.188], [6.999, 2.514, 14.928], [2.121, 9.802, 16.279], [10.095, 3.771, 18.566], [3.593, 1.931, 12.581], [6.451, 0.807, 14.928]]}, "structure_after_r2SCAN": {"cell_angstrom": [10.5, 10.5, 29.0], "elements": "O O O Si O O Si Si O O O O O O Si O O Si Si O O O Si O O Si Si Si Si O O O Si Si O O O O O O O O O Si O Si O O O O O O Si Si Si O Si O Si O Si O O Si O Si Si O O O O O O O Hf Hf O O O Hf O O O Hf O Hf Hf O O O O Hf O Hf O O Hf O Hf O Hf O O Hf O Hf O O O O O O Hf O O O O Hf Hf Hf O O O O O Hf O Hf O O O Hf Hf Hf O O Hf O Hf O O O O O Al Al O Al O Al Al Al O O Al O O O O O O O O Al", "tags": "01010100010011000111100111110000001010000111001100110011100000001111001121211112211112222111111121111222212212222111221122211112121121122122112111111111111111111111", "positions_angstrom": [[1.491, 1.993, 8.985], [2.761, 3.673, 10.773], [9.067, 2.102, 5.479], [4.891, 8.83, 12.045], [9.126, 8.83, 7.637], [8.932, 6.382, 11.824], [10.117, 4.784, 8.361], [3.852, 3.66, 6.648], [1.049, 8.034, 7.704], [4.793, 8.269, 10.536], [8.272, 7.332, 5.636], [5.706, 0.946, 8.206], [7.426, 2.224, 9.878], [0.364, 10.101, 9.194], [5.2, 6.271, 7.263], [8.322, 10.027, 5.442], [3.523, 3.583, 8.208], [0.707, 0.963, 9.961], [3.05, 3.531, 12.412], [0.817, 5.523, 11.645], [8.704, 9.058, 11.996], [2.605, 4.09, 5.736], [10.39, 8.672, 8.639], [1.593, 0.632, 11.277], [8.421, 8.92, 17.072], [8.547, 2.303, 11.081], [7.594, 10.16, 11.583], [9.775, 5.038, 11.417], [1.323, 4.971, 6.11], [8.034, 4.657, 5.833], [4.728, 7.453, 6.257], [4.507, 6.543, 8.71], [7.152, 0.854, 8.957], [3.943, 8.838, 6.553], [2.326, 7.373, 10.102], [4.949, 4.838, 6.558], [9.844, 4.662, 9.877], [9.481, 3.463, 7.657], [6.614, 1.457, 5.76], [8.233, 0.871, 7.738], [0.058, 4.29, 5.371], [7.367, 10.119, 9.973], [2.917, 6.872, 12.569], [3.734, 7.795, 9.376], [1.112, 4.947, 7.738], [1.286, 8.006, 6.091], [9.886, 1.699, 10.458], [3.756, 1.399, 10.079], [4.82, 10.1, 6.126], [6.773, 6.34, 7.524], [8.915, 3.697, 11.895], [9.825, 7.793, 9.861], [9.26, 3.594, 6.04], [5.319, 1.043, 6.616], [2.919, 2.709, 9.461], [5.176, 7.652, 13.19], [3.189, 0.819, 11.525], [9.29, 6.03, 7.721], [9.034, 8.709, 6.012], [0.013, 8.662, 5.363], [8.076, 6.075, 6.64], [2.578, 8.879, 5.702], [1.52, 6.485, 5.613], [8.101, 0.973, 6.115], [6.237, 9.723, 12.312], [1.716, 6.914, 11.581], [9.615, 7.838, 11.461], [0.594, 8.013, 12.074], [3.565, 8.89, 8.132], [4.25, 2.17, 6.22], [3.683, 9.896, 12.126], [7.99, 1.147, 12.117], [6.646, 5.614, 22.891], [8.093, 2.388, 17.793], [3.934, 5.852, 22.991], [4.665, 9.168, 19.358], [10.005, 0.924, 16.872], [10.062, 8.697, 15.26], [8.017, 0.278, 14.763], [4.05, 1.949, 23.03], [7.958, 0.5, 23.033], [1.334, 1.462, 18.861], [6.834, 3.934, 19.632], [8.668, 8.35, 19.246], [5.642, 0.634, 19.57], [6.715, 7.542, 22.204], [1.152, 3.808, 21.422], [5.012, 7.564, 23.424], [10.232, 3.732, 23.01], [3.293, 6.555, 15.225], [9.853, 10.0, 18.985], [8.728, 1.973, 15.727], [8.144, 7.317, 14.551], [0.205, 9.526, 16.939], [8.214, 1.474, 20.58], [9.924, 2.925, 14.692], [9.308, 9.322, 22.826], [4.544, 7.24, 18.986], [3.641, 5.569, 19.244], [6.671, 8.789, 18.843], [9.723, 1.567, 18.933], [7.774, 8.3, 23.597], [8.061, 6.424, 21.06], [8.924, 5.351, 22.584], [5.441, 2.198, 21.597], [2.388, 2.922, 17.998], [2.464, 2.358, 21.949], [4.644, 5.639, 21.176], [6.448, 8.78, 15.495], [2.08, 5.264, 22.428], [2.728, 0.241, 23.19], [8.233, 9.255, 21.116], [6.136, 4.12, 21.442], [6.148, 3.998, 17.122], [3.116, 9.758, 20.766], [1.826, 4.163, 19.625], [10.007, 7.011, 23.07], [3.923, 9.178, 22.66], [9.475, 6.592, 15.915], [3.758, 10.677, 16.164], [4.381, 3.899, 23.505], [5.242, 0.259, 23.15], [7.769, 3.539, 22.489], [2.307, 5.361, 17.643], [2.116, 6.605, 20.011], [8.023, 4.482, 18.063], [4.24, 3.582, 19.005], [9.135, 2.043, 22.367], [5.808, 5.71, 14.713], [-0.044, 0.594, 22.978], [4.632, 9.403, 17.377], [5.752, 2.269, 18.27], [6.578, 0.359, 21.525], [0.474, 5.818, 18.891], [-0.143, 7.502, 19.863], [2.627, 7.592, 22.886], [1.437, 0.462, 21.457], [3.955, 1.729, 17.384], [1.044, 7.069, 21.679], [5.548, 9.013, 21.257], [0.102, 2.041, 20.884], [-0.173, 5.297, 20.971], [0.586, 9.038, 21.793], [6.336, 0.725, 16.768], [6.362, 7.334, 14.473], [1.948, 6.288, 16.168], [8.902, 6.383, 18.028], [0.948, 3.719, 14.801], [4.173, 4.521, 12.978], [6.576, 4.333, 15.431], [4.03, 6.12, 13.69], [6.529, 9.425, 17.158], [0.543, 5.461, 15.339], [1.719, 3.677, 13.299], [8.304, 9.058, 15.157], [8.247, 4.88, 16.001], [1.786, 3.064, 16.189], [4.736, 0.478, 14.55], [0.682, 7.288, 17.145], [6.871, 2.657, 14.893], [1.969, 9.958, 16.328], [9.94, 3.95, 18.539], [3.528, 1.968, 12.598], [6.327, 0.954, 14.907]]}, "run_times": ["melt and quench of 2 cells with the learned potential PET-MAD, 64 runs (164 atoms): 2,243 to 5,578 s each on 4 vCPUs (AMD EPYC, Intel Xeon).", "r²SCAN relaxation, 128 runs (164 atoms): 92 to 671 s each on 16 vCPUs (AMD EPYC, Intel Xeon).", "HSE06 single point, 4 runs (164 atoms): 344 to 856 s each on 16 vCPUs (AMD EPYC, Intel Xeon)."]}